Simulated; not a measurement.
{"formula": "Y2Co3Ru", "space_group": "R-3m", "property": "magnetic moments under pressure", "method": {"name": "r²SCAN, from cells of slightly less and more volume with the shape and atoms relaxed, at 0 K", "program": "dft", "known_error": "In our tests of r²SCAN on three strongly magnetic metals, the net moment's fall with pressure was within 12% of the measured one in two of them, but three times too small in YFe₂, and in 29 crystals whose d ln m/d ln V was 1 or more, another meta-GGA found no magnetic order in half, and typically differed by a factor of two in the rest."}, "notes": ["The remaining notes are on the crystal's structure and ground state.", "r²SCAN puts the magnetic metals Cr, Fe and Co too low in energy beside many of their compounds, so one that has been made can seem unstable, most of all where that element is among its competing phases.", "r²SCAN can give a metal moments that are too large, or that the real one lacks, and can choose the wrong order."], "caution": "Some of these results are doubtful; see the notes after them.", "structure": {"cell": {"a": 5.202, "c": 12.482}, "sites": [["Y", "6c", 0, 0, 0.3732], ["Co", "9d", 0.5, 0, 0.5], ["Ru", "3a", 0, 0, 0]], "relaxed_in": "r²SCAN", "starting_structure": "a calculated one from the Alexandria database"}, "values": {"log_moment_slope_with_log_volume": 1.09, "hydrostatic_bulk_modulus_GPa": 126}, "ground_state": {"method": "r²SCAN", "program": "dft", "energy_above_hull_meV_per_atom": 22, "magnetic_order": "ferromagnetic"}, "notes_on_the_results": {"notes": ["With 2% less and more volume (steps of 0.02 in ln V), and the shape and atoms relaxed, in the same magnetic order, the pressure changes by +2.62 and −2.41 GPa, which is a bulk modulus of 126 GPa. Each 1% of volume changes a by 0.36% and c by 0.27%.", "The integral of the spin density's size, which is 1.28 μB per atom, changes by −2.21% when squeezed and by +2.16% when stretched, so d ln m/d ln V is 1.09. The net moment changes by −0.044 and +0.041 μB per formula unit.", "Its elastic constants didn't settle whether the structure is mechanically stable, and these results are for it with its symmetry kept.", "The remaining notes are on the crystal's structure and ground state.", "The search of magnetic orders also led to another form, with space group C2/m and 16.33 Å³ per atom, which is 4 meV per atom lower.", "The ground state leaves out spin–orbit coupling, which is strong on Ru, and can change or remove the moments, and with them the order and any gap."]}, "run_times": {"this_property": ["r²SCAN relaxation in a fixed cell, 5 runs (6 atoms, 1,024 k-points, spin-polarised): from 12 s (1 step) to 18 s (3 steps) on 16 vCPUs (AMD EPYC), summing to 74 s."]}}